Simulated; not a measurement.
{"series": "Hf in the voids of amorphous alloys that are about half Co", "what_changes": "the other metal", "about": "These values are gathered from the members' own records, and the series may have further members that aren't given here. A pair of members is compared in the methods that have both. The methods disagree on it if two put it in opposite orders, each by more than any stated margin, and it's otherwise too close to tell if one is within that margin. Signs are counted likewise. A percentage is null where the mean size is within the margin. Agreement between methods doesn't show that they're right.", "quantities": [{"quantity": "the mean solution energy of an extra atom that was put into a void, against its element, in eV", "methods_and_checks": ["Plane-wave PAW DFT, on paths that a learned potential proposed, in cells of 100 to 120 atoms that learned potentials quenched. The other methods are single points on them, and PBEsol's and RPBE's are scaled to their own volumes. This missed its check. In 16 scored cases in glasses of metals alone, the main method's mean barrier was on average 48% from the measured activation energy of diffusion (Hahn et al., 1987; Dörner and Mehrer, 1991; Sharma et al., 1994; Faupel et al., 2003; Rigoni et al., 2024), and too low in all, where our mark was 20%. So these single hops' barriers and rates shouldn't be taken for those of long-range diffusion. Changes between guests in one glass were off by a mean of 0.18 eV, or 65% of their measured size, and 8 of the 8 over 0.3 eV had the right sign. Ag's mean barrier in CuZr was 32% over a doubtful measurement that we had set aside beforehand. No solution energy was checked. Sites differ, so in nitrides and carbides a case's mean solution energy has a standard error of about 0.24 eV (34% of its typical size), and its mean barrier one of 0.23 eV (18%). In other hosts those are 0.16 eV (26%) and 0.18 eV (16%)."], "members": [{"member": "amorphous Co₅₀Ti₅₀"}, {"member": "amorphous Co₅₀Zr₅₀"}, {"member": "amorphous Co₅₀Ta₅₀"}, {"member": "amorphous Co₅₅W₄₅"}]}, {"quantity": "the mean barrier of the lowest single hop that was found from where it came to rest, in eV", "methods_and_checks": ["Plane-wave PAW DFT, on paths that a learned potential proposed, in cells of 100 to 120 atoms that learned potentials quenched. The other methods are single points on them, and PBEsol's and RPBE's are scaled to their own volumes. This missed its check. In 16 scored cases in glasses of metals alone, the main method's mean barrier was on average 48% from the measured activation energy of diffusion (Hahn et al., 1987; Dörner and Mehrer, 1991; Sharma et al., 1994; Faupel et al., 2003; Rigoni et al., 2024), and too low in all, where our mark was 20%. So these single hops' barriers and rates shouldn't be taken for those of long-range diffusion. Changes between guests in one glass were off by a mean of 0.18 eV, or 65% of their measured size, and 8 of the 8 over 0.3 eV had the right sign. Ag's mean barrier in CuZr was 32% over a doubtful measurement that we had set aside beforehand. No solution energy was checked. Sites differ, so in nitrides and carbides a case's mean solution energy has a standard error of about 0.24 eV (34% of its typical size), and its mean barrier one of 0.23 eV (18%). In other hosts those are 0.16 eV (26%) and 0.18 eV (16%)."]}, {"quantity": "the mean energy at that hop's top, against the guest's element, in eV", "methods_and_checks": ["Plane-wave PAW DFT, on paths that a learned potential proposed, in cells of 100 to 120 atoms that learned potentials quenched. The other methods are single points on them, and PBEsol's and RPBE's are scaled to their own volumes. This missed its check. In 16 scored cases in glasses of metals alone, the main method's mean barrier was on average 48% from the measured activation energy of diffusion (Hahn et al., 1987; Dörner and Mehrer, 1991; Sharma et al., 1994; Faupel et al., 2003; Rigoni et al., 2024), and too low in all, where our mark was 20%. So these single hops' barriers and rates shouldn't be taken for those of long-range diffusion. Changes between guests in one glass were off by a mean of 0.18 eV, or 65% of their measured size, and 8 of the 8 over 0.3 eV had the right sign. Ag's mean barrier in CuZr was 32% over a doubtful measurement that we had set aside beforehand. No solution energy was checked. Sites differ, so in nitrides and carbides a case's mean solution energy has a standard error of about 0.24 eV (34% of its typical size), and its mean barrier one of 0.23 eV (18%). In other hosts those are 0.16 eV (26%) and 0.18 eV (16%)."], "members": [{"member": "amorphous Co₅₀Ti₅₀"}, {"member": "amorphous Co₅₀Zr₅₀"}, {"member": "amorphous Co₅₀Ta₅₀"}, {"member": "amorphous Co₅₅W₄₅"}]}]}